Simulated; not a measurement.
{"formula": "YCrO4", "space_group": "I4_1/a", "property": "phonon spectrum", "method": {"name": "harmonic phonons by finite displacements in r²SCAN+U", "program": "The DFT code for the forces and phonopy 4.13 for the interpolation, with our own scripts for the force constants and sums", "known_error": "In our tests of r²SCAN on magnetic insulators, mostly with a U, the highest optical frequency at Γ, without any longitudinal shift, was typically 1% from the measured one and at worst 35% (17 crystals), and the entropy, which lacks the spins' part, up to 22% too low (4)."}, "notes": ["The force constants are from frozen waves at 4 distinct wavevectors, on a superlattice that is at least 10 Å across.", "The LO–TO splitting is from Born charges and ε∞ found by perturbation theory with PBEsol+U, on the crystal as relaxed in PBEsol+U, with a U of 2.8 eV on Cr, so the longitudinal modes and the highest frequency are less sure than the rest.", "The optical frequencies at Γ are without the shift of the longitudinal modes.", "The sums over the modes are given whether or not the crystal survives to each temperature, and leave out anharmonicity, thermal expansion and the spins' part.", "An instability between the calculated wavevectors could be missed, as could a weak one to a uniform strain.", "The Debye temperature is that of a Debye spectrum with the same mean frequency, and can lie far from the usual one, which rests on the sound waves.", "The dispersion's lines are in the reciprocal axes of the conventional cell, and run from Γ up to the wave that doubles the primitive cell. A point with * is interpolated, which is least sure for the lowest branches, and can make a real mode imaginary. At ζ = 0 the longitudinal modes have their shift for that direction.", "Wavevectors q are in the reciprocal axes of the conventional cell.", "The remaining notes are on the crystal's structure and ground state.", "A real form can lie above another if it is made at high pressure or temperature. DFT can also misrank two forms, as r²SCAN puts rutile above anatase, and hcp Co above bcc.", "r²SCAN+U can choose the wrong magnetic order, or give one to a crystal that really has none."], "caution": "The crystal's structure or ground state is in some doubt; see the notes after the results.", "structure": {"origin_choice": 2, "cell": {"a": 5.002, "c": 11.254}, "sites": [["Y", "4a", 0, 0.25, 0.125], ["Cr", "4b", 0, 0.25, 0.625], ["O", "16f", 0.1428, 0.0069, 0.2976]], "relaxed_in": "r²SCAN+U (U = 1 eV on Cr)", "starting_structure": "a calculated one from the Materials Project"}, "values": {"has_imaginary_modes": false, "highest_frequency_cm-1": 900, "optical_frequencies_at_gamma_cm-1": [149, 149, 149, 175, 175, 191, 194, 194, 209, 240, 242, 252, 252, 306, 320, 320, 354, 356, 366, 366, 420, 430, 430, 458, 497, 674, 757, 759, 759, 766, 766, 808, 832], "highest_longitudinal_frequency_at_gamma_cm-1": 884, "frequencies_at_zone_boundary_cm-1": {"q = (0, 0, 1)": [89, 89, 110, 110, 164, 164, 164, 164, 175, 175, 185, 185, 249, 249, 259, 259, 300, 300, 362, 362, 391, 391, 398, 398, 429, 429, 471, 471, 751, 751, 776, 776, 798, 798, 818, 818], "q = (1/2, 0, 1/2)": [96, 111, 125, 134, 149, 171, 173, 181, 204, 205, 213, 216, 222, 243, 260, 278, 290, 304, 319, 343, 383, 390, 394, 399, 434, 441, 445, 468, 692, 694, 766, 771, 794, 813, 819, 898], "q = (1/2, 1/2, 0)": [112, 112, 128, 128, 159, 159, 168, 168, 200, 200, 220, 220, 230, 230, 262, 262, 309, 309, 318, 318, 383, 383, 408, 408, 423, 423, 453, 453, 696, 696, 773, 773, 823, 823, 836, 836]}, "dispersion_cm-1": {"(ζ, 0, 0)": {"ζ = 0": [0, 0, 0, 149, 149, 149, 175, 191, 194, 194, 203, 209, 240, 242, 252, 295, 306, 320, 320, 354, 356, 366, 395, 420, 430, 430, 458, 497, 674, 757, 759, 766, 766, 808, 832, 884], "ζ = 1/2*": [99, 107, 124, 141, 141, 167, 184, 190, 191, 201, 210, 220, 231, 237, 261, 272, 286, 304, 334, 337, 373, 392, 401, 407, 429, 434, 448, 467, 693, 695, 765, 770, 795, 812, 821, 898], "ζ = 1": [89, 89, 110, 110, 164, 164, 164, 164, 175, 175, 185, 185, 249, 249, 259, 259, 300, 300, 362, 362, 391, 391, 398, 398, 429, 429, 471, 471, 751, 751, 776, 776, 798, 798, 818, 818]}, "(ζ, ζ, 0)": {"ζ = 0": [0, 0, 0, 149, 149, 149, 175, 191, 194, 194, 203, 209, 240, 242, 252, 295, 306, 320, 320, 354, 356, 366, 395, 420, 430, 430, 458, 497, 674, 757, 759, 766, 766, 808, 832, 884], "ζ = 1/4*": [75, 86, 138, 143, 145, 153, 179, 184, 186, 202, 212, 217, 245, 250, 263, 267, 275, 313, 331, 340, 350, 377, 411, 417, 423, 437, 440, 474, 695, 718, 759, 774, 782, 820, 821, 886], "ζ = 1/2": [112, 112, 128, 128, 159, 159, 168, 168, 200, 200, 220, 220, 230, 230, 262, 262, 309, 309, 318, 318, 383, 383, 408, 408, 423, 423, 453, 453, 696, 696, 773, 773, 823, 823, 836, 836]}, "(0, 0, ζ)": {"ζ = 0": [0, 0, 0, 149, 149, 149, 175, 175, 193, 194, 194, 209, 240, 252, 252, 306, 320, 320, 326, 354, 356, 366, 366, 420, 430, 430, 484, 497, 757, 759, 759, 766, 766, 808, 808, 832], "ζ = 1/2*": [53, 53, 95, 135, 135, 158, 173, 173, 181, 185, 185, 202, 248, 253, 253, 286, 307, 307, 338, 366, 370, 380, 380, 413, 430, 430, 479, 485, 754, 754, 772, 772, 772, 808, 811, 828], "ζ = 1": [89, 89, 110, 110, 164, 164, 164, 164, 175, 175, 185, 185, 249, 249, 259, 259, 300, 300, 362, 362, 391, 391, 398, 398, 429, 429, 471, 471, 751, 751, 776, 776, 798, 798, 818, 818]}}, "density_of_states": {"bin_width_cm-1": 50, "percent_of_modes": [0, 3, 9, 14, 12, 9, 8, 7, 12, 3, 0, 0, 0, 3, 3, 8, 7, 2]}, "mean_frequency_cm-1": 383, "mean_frequency_by_element_cm-1": {"Y": 174, "Cr": 380, "O": 437}, "debye_temperature_of_the_mean_frequency_K": 735, "widest_gap_cm-1": 173, "branch_groups": [{"branches": 28, "range_cm-1": [0, 497], "kinetic_energy_percent": {"O": 63, "Y": 21, "Cr": 15}}, {"branches": 8, "range_cm-1": [670, 900], "kinetic_energy_percent": {"O": 78, "Cr": 22}}], "zero_point_energy_meV_per_atom": 71.3, "vibrational_free_energy_meV_per_atom": {"50 K": 71, "100 K": 70, "200 K": 62, "298 K": 46, "600 K": -36, "1000 K": -200}, "vibrational_entropy_J_per_K_mol_atoms": {"50 K": 0.8, "100 K": 4.0, "200 K": 11.8, "298 K": 18.4, "600 K": 33.1, "1000 K": 45.1}, "isochoric_heat_capacity_J_per_K_mol_atoms": {"50 K": 2.3, "100 K": 7.6, "200 K": 14.8, "298 K": 18.5, "600 K": 22.8, "1000 K": 24.1}, "isochoric_specific_heat_at_298_K_J_per_g_K": 0.543, "mean_on_site_force_constant_N_per_m": {"Y": 189, "Cr": 660, "O": 228}, "rms_displacement_along_one_axis_at_298_K_Å": {"Y": 0.068, "Cr": 0.065, "O": 0.084}, "rms_displacement_along_one_axis_at_0_K_Å": {"Y": 0.036, "Cr": 0.037, "O": 0.057}, "rms_displacement_by_axis_at_298_K_Å": {"Y": {"c": 0.066, "perpendicular to c": 0.069}, "Cr": {"c": 0.074, "perpendicular to c": 0.06}, "O": {"c": 0.083, "perpendicular to c": 0.084}}}, "measured": ["Measured on YCrO4 (I41/amd): highest zone-centre phonon 863 cm⁻¹ (by Raman scattering, on a powder).", "Measured on YCrO4 (I41/amd): highest zone-centre phonon 863.1 cm⁻¹ (powder, Raman)."], "ground_state": {"method": "r²SCAN+U", "program": "dft", "energy_above_hull_meV_per_atom": 10, "magnetic_order": "antiferromagnetic", "kind_of_order_is_decided_in_this_method": false}, "notes_on_the_results": {"notes": ["The zone's boundary is listed only where a wave doubles the cell. The softest mode there has 56% of its kinetic energy on Y, 23% on Cr and 21% on O, and moves the atoms mostly perpendicular to c. Y moves furthest.", "The forces are those of its calculated antiferromagnetic order at 0 K.", "The remaining notes are on the crystal's structure and ground state.", "The crystal lies 10 meV per atom above another structure of this formula, a measured one (COD 1008143) in space group I4_1/amd.", "The magnetic order is undecided, since the lowest states are too close to rank with confidence.", "The gap depends on the order: in r²SCAN+U and on the same k-points, another state, with a net moment of 1.0 μB per formula unit, has a gap that is 0.28 eV narrower.", "In our tests on oxides of tetravalent or pentavalent Cr, so narrow a gap in r²SCAN with a U was typically a quarter of HSE06's. So it may be several times too narrow, though the only one that we could set against measurement was too wide."]}, "run_times": {"this_property": ["r²SCAN+U single point, 43 runs (spin-polarised): from 28 s (12 atoms, 8×8×8 k-mesh) to 2.4 min (24 atoms, 256 k-points) on 16 vCPUs (AMD EPYC), summing to 67 min.", "PBEsol+U single point, 5 runs (12 atoms, spin-polarised): from 7 s (36 k-points, light settings) to 22 s (288 k-points) on 4 vCPUs (AMD EPYC), summing to 66 s.", "PBEsol+U search for the lowest filling of the orbitals, 2 runs (12 atoms, 16 k-points, spin-polarised, light settings): 3 to 17 s each on 4 vCPUs (AMD EPYC).", "PBEsol+U relaxation (12 atoms, 128 k-points, spin-polarised, 5 steps): 13 s on 16 vCPUs (AMD EPYC).", "PBEsol+U single point with band energies (12 atoms, 288 k-points, bands at 143 k-points, spin-polarised): 20 s on 16 vCPUs (AMD EPYC).", "PBEsol+U single point with band energies (12 atoms, 288 k-points, bands at 21 k-points, spin-polarised): 26 s on 4 vCPUs (AMD EPYC).", "PBEsol+U DFPT permittivity and Born charges with their ground state (12 atoms, 200 k-points, 480-point k-mesh for the field's response in a reduced basis, 1,120-point k-mesh for the sum of the electric susceptibility, spin-polarised): 7.2 min on 16 vCPUs (AMD EPYC).", "phonopy, phonon spectrum and thermal properties from given force constants (12 atoms): 5 s on 4 vCPUs (AMD EPYC).", "phonopy, phonon density of states from given force constants (12 atoms): 3 s on 4 vCPUs (AMD EPYC).", "phonopy, phonon dispersion from given force constants (12 atoms): 1 s on 4 vCPUs (AMD EPYC).", "Together these used 20 vCPU-hours."]}}